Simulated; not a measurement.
{"formula": "MgCr2O2(PO4)2", "space_group": "P1", "property": "orbital make-up of the electronic states", "method": {"name": "r²SCAN+U (U = 1 eV on Cr), with Löwdin's projections of the states", "program": "our DFT code", "known_error": "In our tests on eleven compounds of Cr to Ni, VASP's U, which acts on other orbitals than our DFT code's, gave the d states 1 to 9 points more of the valence edge, in one made the lowest empty state another band's, and moved the d states' centre up by up to 0.4 eV and the anion's p down by up to 0.6 in the five where those were compared, while another choice of orbitals often changes a share by 10 to 60% of itself."}, "notes": ["Our DFT code projects the states on free atoms' orbitals, made orthogonal by Löwdin's method, and our own script averages over energy, so counts and shares are approximate.", "A shell's centre is the mean energy of the middle 80% of its filled states, over all its element's atoms, and its marks are the means around their 10% and 90% points. Its count includes its share of the bonds, so a formally empty shell has one too.", "What a shell has below the lowest energy that is counted, as in the 2s bands of N, O and F, is left out, so its count can be short.", "Energies are from the valence-band top, and states are counted down to −12 eV. A shell may have gaps between its marks, so its centre is a mean and needn't be a level. Weight in a distant band can pull a mark far out, and the centre too.", "The U lowers the filled states of the shell that it acts on and raises the empty ones, so these figures depend on its size.", "The shares of the highest filled and the lowest empty state are means over any states that are degenerate with them. Those within 0.3 eV can differ, since a flatter band nearby can outweigh that state.", "The rest of the states lies in shells that aren't named, such as most elements' outer s, or in no orbital, as between the atoms. Most metals' empty p shells aren't projected on, so their neighbours' counts and shares take in part of that weight.", "The remaining notes are on the crystal's structure and ground state.", "r²SCAN+U can choose the wrong magnetic order, or give one to a crystal that really has none."], "caution": "The crystal's structure or ground state is in some doubt; see the notes after the results.", "values": {"filled_shells": {"Cr 3d": {"electrons_per_atom": 4.0, "centre_eV": -3.72, "lower_mark_eV": -6.8, "upper_mark_eV": -0.9}, "P 3p": {"electrons_per_atom": 1.0, "centre_eV": -6.27, "lower_mark_eV": -7.4, "upper_mark_eV": -3.2}, "O 2p": {"electrons_per_atom": 5.0, "centre_eV": -4.0, "lower_mark_eV": -7.3, "upper_mark_eV": -1.6}}, "shares_within_0.3_eV_of_the_valence_band_top_percent": {"O 2p": 52, "Cr 3d": 44, "the rest": 4}, "shares_within_0.3_eV_of_the_conduction_band_bottom_percent": {"O 2p": 48, "Cr 3d": 47, "the rest": 5}, "shares_of_the_highest_filled_state_percent": {"O 2p": 54, "Cr 3d": 43, "the rest": 3}, "shares_of_the_lowest_empty_state_percent": {"O 2p": 48, "Cr 3d": 47, "P 3p": 1, "the rest": 4}, "other_spins_edge_below_the_valence_band_top_eV": 1.1, "other_spins_edge_above_the_conduction_band_bottom_eV": 1.93, "top_and_bottom_have_opposite_spins": false}, "structure": {"cell": {"a": 5.179, "b": 5.268, "c": 6.836, "alpha": 106.98, "beta": 107.24, "gamma": 98.04}, "sites": [["Mg", "1a", 0, 0, 0], ["Cr", "1a", 0.7344, 0.3684, 0.7743], ["Cr", "1a", 0.7445, 0.3886, 0.2851], ["P", "1a", 0.0751, 0.0111, 0.5338], ["P", "1a", 0.4181, 0.7342, 0.0273], ["O", "1a", 0.0489, 0.7051, 0.4302], ["O", "1a", 0.1089, 0.6311, 0.8767], ["O", "1a", 0.3738, 0.1477, 0.6898], ["O", "1a", 0.428, 0.0412, 0.1315], ["O", "1a", 0.4813, 0.5864, 0.19], ["O", "1a", 0.6257, 0.7098, 0.9039], ["O", "1a", 0.6776, 0.412, 0.5212], ["O", "1a", 0.8348, 0.3153, 0.0406], ["O", "1a", 0.893, 0.0534, 0.6812], ["O", "1a", 0.9875, 0.1292, 0.3478]], "relaxed_in": "r²SCAN+U (U = 1 eV on Cr)", "starting_structure": "a calculated one from the Materials Project"}, "ground_state": {"method": "r²SCAN+U", "program": "our DFT code", "energy_above_hull_meV_per_atom": 36, "magnetic_order": "ferromagnetic"}, "notes_on_the_results": {"notes": ["The remaining notes are on the crystal's structure and ground state.", "The crystal's relaxation moved far from the starting structure.", "Learned potentials relaxed some other structures of this formula and put them higher, and DFT didn't calculate them, so one may still be lower.", "The electrons with a U may settle in several states, and this is the lowest that a search found in this cell.", "In our tests on oxides of tetravalent or pentavalent Cr, so narrow a gap in r²SCAN with a U was typically a quarter of HSE06's. So it may be several times too narrow, though the only one that we could set against measurement was too wide."]}, "run_times": {"this_property": ["Our DFT code, r²SCAN+U single point with density of states (15 atoms, 180 k-points, 1,296-point k-mesh for the density of states, spin-polarised): 2.8 min on 16 vCPUs (AMD EPYC)."]}}